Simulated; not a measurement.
{"formula": "Ba2ScTaS6", "space_group": "P2_1/c", "property": "Seebeck coefficient against doping and temperature", "of": {"carriers": "holes"}, "method": {"name": "Boltzmann equation at a constant relaxation time, on r²SCAN's bands with spin–orbit coupling", "program": "The DFT code and BoltzTraP2 26.3.1", "known_error": "In our only tests with gaps over 1 eV in r²SCAN, on three oxides and TiCoSb, whose gaps reach 2.2 eV, it fell short of all 14 measured coefficients, typically by a third. Our checks add no k-points between the lines that a note describes, so a value can occasionally be off by several times what they show, above all where many bands cross near an edge, as in a supercell."}, "notes": ["Each mass is that of one parabolic band with as many holes and the same conductivity or Seebeck coefficient. Those are of the holes alone, and count the undoped crystal's own among them.", "The values without an axis are for grains of all orientations side by side. In so low a symmetry the axes are the conductivity's principal ones, which are found anew at each doping and temperature.", "While one sign of carrier conducts, the coefficient depends on how the relaxation time changes with energy, and not on its length. The second set of values has scattering in proportion to the density of states, which in doped crystals missed measurements by more, nearly always falling short, and sometimes had the wrong sign.", "Doping only moves the Fermi level in the static crystal's bands, which is crude at 10²¹ per cm³. Phonon drag and polarons are left out, and whether the crystal can be so doped or so heated isn't calculated."], "caution": "Some of these results are doubtful; see the notes after them.", "structure": {"cell": {"a": 6.964, "b": 6.979, "c": 12.07, "beta": 125.14}, "sites": [["Ba", "4e", 0.2567, 0.0372, 0.7497], ["Sc", "2a", 0, 0, 0], ["Ta", "2d", 0.5, 0, 0.5], ["S", "4e", 0.2014, 0.0016, 0.2559], ["S", "4e", 0.2531, 0.712, 0.0289], ["S", "4e", 0.3163, 0.2224, 0.0278]], "relaxed_in": "r²SCAN", "starting_structure": "a calculated one from the Open Quantum Materials Database"}, "values": {"net_doping_per_cm3": [1e+18, 1e+19, 1e+20, 1e+21], "seebeck_coefficient_microvolt_per_K": {"300 K": [669, 472, 282, 115], "600 K": [767, 570, 373, 185], "900 K": [-7, 588, 417, 223]}, "seebeck_coefficient_with_scattering_by_density_of_states_microvolt_per_K": {"300 K": [491, 296, 127, 60], "600 K": [650, 456, 266, 120], "900 K": [-438, 449, 342, 169]}, "seebeck_coefficient_by_axis_microvolt_per_K": {"best conducting": {"300 K": [678, 480, 287, 111], "600 K": [760, 563, 365, 174], "900 K": [-17, 577, 406, 211]}, "second": {"300 K": [652, 477, 285, 117], "600 K": [769, 572, 375, 186], "900 K": [-12, 589, 416, 237]}, "third": {"300 K": [675, 456, 271, 120], "600 K": [774, 577, 381, 198], "900 K": [12, 600, 430, 222]}}, "conductivity_over_relaxation_time_1e18_per_ohm_m_s": {"300 K": [0.018, 0.18, 1.8, 15], "600 K": [0.015, 0.15, 1.5, 14], "900 K": [0.034, 0.13, 1.3, 12]}, "conductivity_over_relaxation_time_by_axis_1e18_per_ohm_m_s": {"best conducting": {"300 K": [0.021, 0.21, 2.1, 19], "600 K": [0.017, 0.17, 1.7, 16], "900 K": [0.038, 0.15, 1.4, 13]}, "second": {"300 K": [0.017, 0.17, 1.6, 14], "600 K": [0.014, 0.14, 1.4, 13], "900 K": [0.032, 0.12, 1.2, 12]}, "third": {"300 K": [0.017, 0.16, 1.5, 13], "600 K": [0.013, 0.13, 1.3, 12], "900 K": [0.031, 0.12, 1.2, 11]}}, "undoped_seebeck_coefficient_microvolt_per_K": {"600 K": -608, "900 K": -436}, "undoped_seebeck_coefficient_with_scattering_by_density_of_states_microvolt_per_K": {"600 K": -819, "900 K": -590}, "undoped_seebeck_coefficient_by_axis_microvolt_per_K": {"best conducting": {"600 K": -610, "900 K": -437}, "second": {"600 K": -627, "900 K": -444}, "third": {"600 K": -583, "900 K": -428}}, "undoped_conductivity_over_relaxation_time_1e18_per_ohm_m_s": {"600 K": 0.00075, "900 K": 0.043}, "undoped_conductivity_over_relaxation_time_by_axis_1e18_per_ohm_m_s": {"best conducting": {"600 K": 0.00091, "900 K": 0.049}, "second": {"600 K": 0.00069, "900 K": 0.041}, "third": {"600 K": 0.00066, "900 K": 0.039}}, "undoped_carriers_of_each_sign_per_cm3": {"600 K": 1e+16, "900 K": 6.3e+17}, "fermi_level_below_the_valence_band_top_eV": {"300 K": [-0.12, -0.06, 0.01, 0.1], "600 K": [-0.32, -0.2, -0.08, 0.06], "900 K": [-0.52, -0.36, -0.18, 0.02]}, "conductivity_mass_in_electron_masses": {"300 K": [1.5, 1.6, 1.6, 1.8], "600 K": [1.9, 1.9, 1.9, 2.1], "900 K": [2.2, 2.2, 2.2, 2.3]}, "seebeck_mass_in_electron_masses": {"300 K": [3.9, 3.9, 4.1, 4.3], "600 K": [4.2, 4.2, 4.2, 4.2], "900 K": [null, 4.0, 4.0, 3.9]}, "highest_power_factor_over_relaxation_time_1e10_W_per_m_K2_s": {"300 K": 21, "600 K": 47, "900 K": 60}, "doping_at_that_power_factor_per_cm3": {"300 K": 6e+20, "600 K": 1e+21, "900 K": 1e+21}, "seebeck_coefficient_at_that_power_factor_microvolt_per_K": {"300 K": 145, "600 K": 185, "900 K": 223}, "gap_of_these_bands_eV": 1.02}, "ground_state": {"method": "r²SCAN", "program": "dft", "energy_above_hull_meV_per_atom": 19, "magnetic_order": "none"}, "notes_on_the_results": {"notes": ["The undoped crystal's own electrons and holes change the coefficient by 10 μV/K or more up to 10¹⁹ per cm³ at 900 K, and the second set's often at heavier doping and lower temperature too. Those values, of which some even have their sign reversed, hang on the gap, and on giving electrons and holes the same relaxation time. r²SCAN usually makes a gap too narrow. HSE06 gives these bands a gap of 1.47 eV.", "The bands have a gap of 1.02 eV, against a gap of 1.09 eV without spin–orbit coupling.", "Within 0.3 eV of their top, the valence bands have maxima at Γ (one valley), at the zone-boundary point k = (0.5, 0.5, −0.5) (one valley, shared by 2 bands, 0.03 eV lower), at Γ (one valley, 0.05 eV lower), at Γ (one valley, 0.14 eV lower) and further off at other points. Here k is in the reciprocal axes of the conventional cell. Valleys with a barrier of under 15 meV between them count as one. Where two bands cross, the interpolation can make the crossing look like a valley.", "The sums count the calculated bands' states within 1.2 eV of the band edges, with BoltzTraP2's limit on the Fermi function's argument (fd._FD_XMAX) set to 60. For the second set, our script finds the mean squared velocity at each energy in bins of 0.005 meV, on up to eight randomly shifted k-meshes.", "BoltzTraP2 interpolated the bands from 1,029 k-points that symmetry leaves distinct, and misses further points near the edges by about 1 meV. The crystal's lattice planes lie up to 9.9 Å apart, so each k-point near a band edge was put on a line of 12 across the zone, at right angles to those planes. As a check, the sums were repeated with lines of half as many, and with a Fourier series that is smoother from one line to the next, each time with other random shifts. That changes the given tables of Seebeck coefficients and conductivities by 5% or less, with a coefficient's size taken as at least 86 μV/K and at most 500. A Seebeck mass is also null where the coefficient is under 10 μV/K in size.", "The undoped values hang on the gap, and the coefficient above all on the assumption that electrons and holes have the same relaxation time. At 600 K they hold only for a perfect crystal, since a real one's defects can outnumber so few carriers. At 300 K so few carriers cross the gap that they aren't given.", "The highest power factor is sought among the dopings of 10¹⁷ to 10²¹ per cm³ that give the coefficient the carriers' own sign, and leave the Fermi level within 0.5 eV of the gap. At 600 and 900 K it is still rising at one of those limits.", "The remaining notes are on the crystal's structure and ground state.", "At its size, the gap in r²SCAN is typically 20 to 40% too narrow, by our tests, and can be under half the real one."]}, "run_times": {"this_property": ["r²SCAN+SOC single point with band energies, 4 runs (20 atoms, 24 k-points): from 19 s (bands at 30 k-points) to 2.9 min (bands at 124 k-points) on 16 vCPUs, summing to 7.2 min.", "r²SCAN+SOC single point with band energies, 3 runs (20 atoms, 24 k-points): from 2.5 min to 3.6 min (both of those: bands at 215 k-points) on 16 vCPUs (Intel Xeon), summing to 8.9 min.", "BoltzTraP2, band interpolation and Boltzmann transport, 3 runs (20 atoms, 19 bands): from 16 s (936 irreducible k-points) to 20 s (1,029 irreducible k-points) on 4 vCPUs (AMD EPYC), summing to 52 s.", "BoltzTraP2, band interpolation and search for valleys (20 atoms, 19 bands, 389 irreducible k-points): 4 s on 4 vCPUs (AMD EPYC).", "Together these used 4.4 vCPU-hours."]}}